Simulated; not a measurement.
{"formula": "FeSO4", "space_group": "Cmcm", "property": "band gap and magnetic moments under pressure", "method": {"name": "r²SCAN+U (U = 2.5 eV on Fe), from cells of slightly less and more volume with the shape and atoms relaxed, at 0 K", "program": "dft", "known_error": "In our tests of r²SCAN on nine mostly stiff crystals without moments, the gap's dE/d ln V was on average 1.0 eV from the measured one and its dE/dP 7 meV per GPa, though a soft crystal's error per GPa can be many times that, and those tests say nothing of a magnet's slopes."}, "notes": ["The remaining notes are on the crystal's structure and ground state.", "In our tests on oxides, the gap in r²SCAN with a U missed measured ones by 0.5 eV on average, and was about as often too wide as too narrow.", "r²SCAN+U can choose the wrong magnetic order, or give one to a crystal that really has none."], "values": {"gap_slope_with_pressure_meV_per_GPa": -32.7, "gap_slope_with_log_volume_eV": 2.21, "least_direct_gap_slope_with_log_volume_eV": 2.18, "log_moment_slope_with_log_volume": 0.02, "hydrostatic_bulk_modulus_GPa": 67.8}, "structure": {"cell": {"a": 5.274, "b": 8.015, "c": 6.606}, "sites": [["Fe", "4a", 0, 0, 0], ["S", "4c", 0, 0.349, 0.25], ["O", "8f", 0, 0.2483, 0.0651], ["O", "8g", 0.2312, 0.4571, 0.25]], "relaxed_in": "r²SCAN+U (U = 2.5 eV on Fe)", "starting_structure": "a calculated one from the Materials Project"}, "ground_state": {"method": "r²SCAN+U", "program": "dft", "energy_above_hull_meV_per_atom": 0, "band_gap_eV": 3.27, "magnetic_order": "antiferromagnetic"}, "notes_on_the_results": {"notes": ["With 2% less and more volume (steps of 0.02 in ln V), and the shape and atoms relaxed, in the same magnetic order, the pressure changes by +1.42 and −1.29 GPa, which is a bulk modulus of 67.8 GPa. Each 1% of volume changes a by 0.05%, b by 0.37% and c by 0.59%.", "The r²SCAN+U gap changes by −46 meV when squeezed and by +42 meV when stretched, so dE/d ln V is 2.21 eV and dE/dP is −32.7 meV per GPa.", "The least direct gap changes by −46 meV when squeezed and by +42 meV when stretched, so its dE/d ln V is 2.18 eV and its dE/dP is −32.2 meV per GPa.", "The integral of the spin density's size, which is 0.66 μB per atom, changes by −0.03% when squeezed and by +0.03% when stretched, so d ln m/d ln V is 0.02."]}, "run_times": {"this_property": ["r²SCAN+U relaxation in a fixed cell, 6 runs (24 atoms, 144 k-points, spin-polarised): from 20 s (2 steps) to 37 s (5 steps) on 16 vCPUs (AMD EPYC), summing to 2.8 min.", "r²SCAN+U single point with band energies, 3 runs (24 atoms, 144 k-points, bands at 47 k-points, spin-polarised): 18 to 23 s each on 16 vCPUs (AMD EPYC), summing to 60 s.", "Together these used 60 vCPU-minutes."]}}